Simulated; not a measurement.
{"formula": "Ba3CaO4", "space_group": "Amm2", "property": "second-order optical susceptibility", "method": {"name": "r²SCAN perturbation theory to third order, for the electrons at low frequency with the ions held", "program": "The DFT code, with our own scripts for the figures over directions", "known_error": "In our tests on 17 crystals with gaps over 1.5 eV in r²SCAN, a main entry was typically 15% from the one measured with infrared light and at worst 3 times it, in NaNO₂, and small entries were far rougher."}, "notes": ["The response has local fields but no excitons, and keeps r²SCAN's own gap, which is about 2.8 eV on its k-mesh, though a mesh can miss the band edges.", "d is half of χ⁽²⁾, in Voigt's notation with x, y and z along a, b and c. Symmetry, and Kleinman's at low frequency, gives the entries that aren't listed, and all change sign in the inverted crystal.", "A powder's d is Kurtz and Perry's root mean square over orientations, which ignores phase matching. The largest d is a size, without its sign.", "Miller's ratio is the powder's d over the cube of the mean linear susceptibility.", "The remaining notes are on the crystal's structure and ground state.", "The gap in r²SCAN is typically 20 to 30% too narrow, by our tests."], "caution": "Some of these results are doubtful; see the notes after them.", "values": {"powder_d_pm_per_V": 1.89, "largest_d_with_pump_and_harmonic_polarised_alike_pm_per_V": 2.66, "light_polarised_for_that_d": "at θ = 57° from z and φ = 90° from x", "d_pm_per_V": {"d32": -2.42, "d31": 1.98, "d33": 0.74}, "refractive_indices_for_light_polarised": {"along a": 1.95, "along b": 1.953, "along c": 1.932}, "miller_ratio_pm_per_V": 0.087}, "structure": {"cell": {"a": 5.317, "b": 7.775, "c": 7.768}, "sites": [["Ba", "2a", 0, 0, 0], ["Ba", "4e", 0.5, 0.2499, 0.246], ["Ca", "2a", 0, 0, 0.4725], ["O", "2b", 0.5, 0, 0.5049], ["O", "2b", 0.5, 0, 0.9955], ["O", "4d", 0, 0.2205, 0.2879]], "relaxed_in": "r²SCAN", "starting_structure": "a calculated one from the Open Quantum Materials Database"}, "ground_state": {"method": "r²SCAN", "program": "dft", "energy_above_hull_meV_per_atom": 103, "magnetic_order": "none"}, "notes_on_the_results": {"notes": ["A vibration at Γ is imaginary, at 156i cm⁻¹, so in r²SCAN the crystal would distort, unless zero-point motion or heat holds it. The values are for the structure as it stands."]}, "run_times": {"this_property": ["r²SCAN DFPT Raman tensors and χ⁽²⁾ with their ground state (8 atoms, 5×5×5 k-mesh, further k-points of its own for the field's response): 54 s on 16 vCPUs (AMD EPYC)."]}}